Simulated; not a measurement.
{"formula": "CuBSeS", "space_group": "I2_12_12_1", "property": "band gap", "method": {"name": "HSE06, without phonons or spin–orbit coupling, but for the values that name the coupling", "program": "dft", "known_error": "In our tests on 80 compounds of Cu or Ag, HSE06 missed the measured gap by 0.35 eV on average, and was usually too narrow."}, "values": {"band_gap_eV": 2.58, "gap_type": "direct", "valence_top_at": "Γ", "conduction_bottom_at": "Γ", "least_direct_gap_eV": 2.58, "band_gap_with_spin_orbit_eV": 2.55}, "structure": {"cell": {"a": 5.032, "b": 5.237, "c": 9.355}, "sites": [["Cu", "4c", 0, 0.25, 0.1079], ["B", "4c", 0, 0.25, 0.6181], ["Se", "4a", 0.2905, 0, 0.25], ["S", "4b", 0.25, 0.5593, 0]], "relaxed_in": "r²SCAN", "starting_structure": "a calculated one from the Open Quantum Materials Database"}, "ground_state": {"method": "r²SCAN", "program": "dft", "energy_above_hull_meV_per_atom": 37, "band_gap_eV": 1.84, "magnetic_order": "none"}, "notes_on_the_results": {"notes": ["The gap with spin–orbit coupling is HSE06's, less the 0.03 eV that the coupling takes from the gap in r²SCAN on this structure."]}, "run_times": {"this_property": ["HSE06 single point with band energies (8 atoms, 75 k-points, bands at 8 k-points): 20 s on 16 vCPUs (AMD EPYC).", "r²SCAN+SOC single point with band energies (8 atoms, 75 k-points, with a search for the band edges over many further k-points): 13 s on 16 vCPUs (AMD EPYC).", "Together these used 8.8 vCPU-minutes.", "Of these, the runs added for a study of the band edges with spin–orbit coupling (methods run: r²SCAN+SOC) used 3.5 vCPU-minutes.", "A calculation may also rest on runs that weren't added for it."]}}